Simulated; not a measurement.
{"formula": "K2LiAlF6", "space_group": "Fm-3m", "property": "band gap", "method": {"name": "HSE06, without phonons or spin–orbit coupling, but for the values that name the coupling", "program": "dft"}, "values": {"band_gap_eV": 10.22, "gap_type": "direct", "valence_top_at": "Γ", "conduction_bottom_at": "Γ", "least_direct_gap_eV": 10.22, "band_gap_with_spin_orbit_eV": 10.21}, "structure": {"cell": {"a": 7.816}, "sites": [["K", "8c", 0.25, 0.25, 0.25], ["Li", "4a", 0, 0, 0], ["Al", "4b", 0.5, 0.5, 0.5], ["F", "24e", 0.2671, 0, 0]], "relaxed_in": "r²SCAN", "starting_structure": "a measured one from the Crystallography Open Database"}, "ground_state": {"method": "r²SCAN", "program": "dft", "energy_above_hull_meV_per_atom": 0, "band_gap_eV": 8.89, "magnetic_order": "none"}, "notes_on_the_results": {"notes": ["The gap with spin–orbit coupling is HSE06's, less the 0.01 eV that the coupling takes from the gap in r²SCAN on this structure."], "on_the_method": {"known_error": "In our tests on 19 halides to which it gave over 6 eV, HSE06 was 2 eV narrower than the measured gap on average."}}, "run_times": {"this_property": ["HSE06 single point (10 atoms, 4×4×4 k-mesh): 9 s on 16 vCPUs (AMD EPYC).", "r²SCAN+SOC single point with band energies (10 atoms, 4×4×4 k-mesh, with a search for the band edges over many further k-points): 5 s on 16 vCPUs (AMD EPYC).", "Together these used 3.7 vCPU-minutes.", "Of these, the runs added for a study of the band edges with spin–orbit coupling (methods run: r²SCAN+SOC) used 80 vCPU-seconds.", "A calculation may also rest on runs that weren't added for it."]}}